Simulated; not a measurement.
{"formula": "LaMnSb3", "space_group": "Pbcm", "property": "magnetic ground state among collinear orders", "method": {"name": "r²SCAN+rVV10", "program": "dft", "known_error": "On metals of V to Ni other than oxides and halides in our tests, it told rightly whether a magnet has a net moment or is an antiferromagnet in 82 of 96, made strong magnets' net moments 14% too large on average, and gave moments to 13 of 22 that have no magnetic order. Its competing phases and elements may have used any of our builds. Put on one zero, their energies agreed within 0.13 meV per atom in nine of ten, but about one magnetic run in fifty ended in another state."}, "notes": ["The moments are spins alone, and a site's is that within a sphere whose radius is about 0.4 of its atom's shortest bond.", "A label such as Sb2 counts that element's sites, in the structure's order.", "The values with spin–orbit coupling rest on a further run, with no atom moved and the spins started along c. All the others leave it out.", "The polarisation is averaged over about 0.1 eV.", "Moments that are too large can reverse the polarisation's sign, as they do in iron.", "In our tests, without rVV10, r²SCAN made most magnetic metals' net moments too large, a few by over half. A weak moment can be several times too large, and even a large one may not be real."], "caution": "Some of these results are doubtful; see the notes after them.", "structure": {"cell": {"a": 13.378, "b": 6.277, "c": 6.193}, "sites": [["La", "4d", 0.1903, 0.0047, 0.25], ["Mn", "4c", 0.5884, 0.25, 0], ["Sb", "4c", 0.9985, 0.25, 0], ["Sb", "4d", 0.2795, 0.5083, 0.25], ["Sb", "4d", 0.4352, 0.1059, 0.25]], "relaxed_in": "r²SCAN+rVV10", "starting_structure": "a calculated one from the Open Quantum Materials Database"}, "values": {"magnetic_order": "ferromagnetic", "kind_of_order_is_decided_in_this_method": false, "net_moment_μB_per_formula_unit": 3.25, "magnetisation_T": 0.29, "site_moments_μB": {"Mn": 3.64, "Sb2": -0.07, "Sb3": -0.19}, "spin_polarisation_at_fermi_level_percent": 8, "with_spin_orbit": {"sizes_of_spin_moments_μB": {"Mn": 3.63, "Sb": {"from": 0.0, "to": 0.2}}, "net_spin_moment_μB_per_formula_unit": 3.21}, "without_it_on_the_same_k_points": {"sizes_of_spin_moments_μB": {"Mn": 3.63, "Sb": {"from": 0.0, "to": 0.2}}, "net_spin_moment_μB_per_formula_unit": 3.2}, "list_of_orders": [{"order": "parallel spins", "energy_meV_per_magnetic_atom": 0}, {"order": "spins opposed in none of the Mn–Mn pairs at 3.09 Å, none at 3.93 Å and all at 11.50 Å", "energy_meV_per_magnetic_atom": 2.4}, {"order": "spins opposed in none of the Mn–Mn pairs at 3.09 Å, 1/4 at 3.93 Å and 3/4 at 11.50 Å", "energy_meV_per_magnetic_atom": 54}, {"order": "spins opposed in half of the Mn–Mn pairs at 3.09 Å, none at 3.93 Å and all at 11.50 Å", "energy_meV_per_magnetic_atom": 102}, {"order": "spins opposed in all of the Mn–Mn pairs at 3.09 Å, all at 3.93 Å and none at 11.50 Å", "energy_meV_per_magnetic_atom": 113}]}, "ground_state": {"method": "r²SCAN+rVV10", "program": "dft", "energy_above_hull_meV_per_atom": 11}, "notes_on_the_results": {"notes": ["By their coarse meshes of k-points, the list's energies can be several meV off.", "The magnetic order is undecided, since the lowest states are too close to rank with confidence. One of them has opposed spins and no net moment, and the values are for another.", "This is the lowest state found from 17 collinear starts. The list's distances and energies, per Mn, are from rougher runs with fewer k-points, on the structure relaxed from parallel spins. With the two compared states relaxed and with the full k-points, the best other state lies 1.6 meV per Mn higher. The list leaves out further states, from +104 up."]}}